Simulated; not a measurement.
{"series": "AlN with n In on cation sites, in a cell of 48 formula units, as a film at -2% strain", "what_changes": "the number n", "about": "These values are gathered from the members' own records, and the series may have further members that aren't given here. A pair of members is compared in the methods that have both. The methods disagree on it if two put it in opposite orders, each by more than any stated margin, and it's otherwise too close to tell if one is within that margin. Signs are counted likewise. A percentage is null where the mean size is within the margin. Agreement between methods doesn't show that they're right.", "quantities": [{"quantity": "the wurtzite phase's gap, in eV", "methods_and_checks": ["DFT, from structures that the learned potential PET-MAD proposed. Each semilocal functional has its own relaxations, and any other method is a single point on those of r²SCAN+rVV10. A film is a bulk cell, strained from its own composition's stress-free wurtzite phase. The gap counts a defect's level. The nearest checks against measurements follow. The HSE06 gap, against AlScN, AlBN, AlYN and ZnMgO films: 12% off on 13 values (mark 10%); the changes are 39% off; 7 of 8 go the right way. This missed our marks."], "members": [{"member": "n = 0 (Al48N48)", "r²SCAN+rVV10": 5.27, "r²SCAN": 5.27, "PBEsol": 4.45, "LDA": 4.77, "HSE06": 6.02, "G₀W₀@r²SCAN": 6.83}, {"member": "n = 4 (Al44In4N48)", "r²SCAN+rVV10": 4.23, "r²SCAN": 4.23, "PBEsol": 3.56, "LDA": 3.8, "HSE06": 5.02}, {"member": "n = 8 (Al40In8N48)", "r²SCAN+rVV10": 3.48, "r²SCAN": 3.49, "PBEsol": 2.89, "LDA": 3.09, "HSE06": 4.28}, {"member": "n = 16 (Al32In16N48)", "r²SCAN+rVV10": 2.46, "r²SCAN": 2.47, "PBEsol": 1.98, "LDA": 2.14, "HSE06": 3.25}], "agreement": {"margin": 0.03, "all methods": {"on_each_member's_sign": {"agree": 4, "disagree": 0}, "on_each_pair's_order": {"agree": 6, "disagree": 0}}, "r²SCAN against r²SCAN+rVV10": {"on_each_member's_sign": {"agree": 4, "disagree": 0}, "on_each_pair's_order": {"agree": 6, "disagree": 0}, "mean_difference": 0.005, "mean_absolute_difference_as_percent_of_the_mean_size": 0.1, "mean_absolute_difference_in_changes_between_members_as_percent_of_their_mean_size": 0.4}, "PBEsol against r²SCAN+rVV10": {"on_each_member's_sign": {"agree": 4, "disagree": 0}, "on_each_pair's_order": {"agree": 6, "disagree": 0}, "mean_difference": -0.64, "mean_absolute_difference_as_percent_of_the_mean_size": 16.6, "mean_absolute_difference_in_changes_between_members_as_percent_of_their_mean_size": 12.0}, "LDA against r²SCAN+rVV10": {"on_each_member's_sign": {"agree": 4, "disagree": 0}, "on_each_pair's_order": {"agree": 6, "disagree": 0}, "mean_difference": -0.41, "mean_absolute_difference_as_percent_of_the_mean_size": 10.6, "mean_absolute_difference_in_changes_between_members_as_percent_of_their_mean_size": 6.3}, "HSE06 against r²SCAN+rVV10": {"on_each_member's_sign": {"agree": 4, "disagree": 0}, "on_each_pair's_order": {"agree": 6, "disagree": 0}, "mean_difference": 0.782, "mean_absolute_difference_as_percent_of_the_mean_size": 20.3, "mean_absolute_difference_in_changes_between_members_as_percent_of_their_mean_size": 1.6}}}, {"quantity": "the barrier to uniform reversal by the layered hexagonal structure, in meV per formula unit", "methods_and_checks": ["DFT, from structures that the learned potential PET-MAD proposed. Each semilocal functional has its own relaxations, and any other method is a single point on those of r²SCAN+rVV10. A film is a bulk cell, strained from its own composition's stress-free wurtzite phase. A barrier is its top over the starting state, so it leaves out the larger climb from any lower structure on the way. Barriers have no measured values. The nearest checks against measurements follow, for r²SCAN+rVV10. The steepest slope of a uniform reversal's energy against its polarisation, in stress-free cells, against alloy films' coercive fields: 4.0 times as large on 9 values (mark 50%). This missed our marks. In clamped AlScN it's 6 times. Films switch by nuclei and moving walls. That slope's relative changes, against those of coercive fields: the changes are 39% off; 12 of 14 go the right way. This met our marks."], "members": [{"member": "n = 0 (Al48N48)", "r²SCAN+rVV10": 609.6, "r²SCAN": 611.4, "PBEsol": 567.5, "LDA": 583.8, "HSE06": 603.5, "RPA@r²SCAN": 605.1}, {"member": "n = 4 (Al44In4N48)", "r²SCAN+rVV10": 641.6, "r²SCAN": 640.0, "PBEsol": 602.1, "LDA": 622.9, "HSE06": 634.0}, {"member": "n = 8 (Al40In8N48)", "r²SCAN+rVV10": 663.6, "r²SCAN": 656.2, "PBEsol": 628.6, "LDA": 652.5, "HSE06": 654.6}, {"member": "n = 16 (Al32In16N48)", "r²SCAN+rVV10": 654.6, "r²SCAN": 640.7, "PBEsol": 624.1, "LDA": 651.1, "HSE06": 643.4}], "agreement": {"margin": 2.0, "all methods": {"on_each_member's_sign": {"agree": 4, "disagree": 0}, "on_each_pair's_order": {"agree": 4, "disagree": 0, "too_close_to_tell": 2}}, "r²SCAN against r²SCAN+rVV10": {"on_each_member's_sign": {"agree": 4, "disagree": 0}, "on_each_pair's_order": {"agree": 5, "disagree": 0, "too_close_to_tell": 1}, "mean_difference": -5.28, "mean_absolute_difference_as_percent_of_the_mean_size": 1.0, "mean_absolute_difference_in_changes_between_members_as_percent_of_their_mean_size": 30.2}, "PBEsol against r²SCAN+rVV10": {"on_each_member's_sign": {"agree": 4, "disagree": 0}, "on_each_pair's_order": {"agree": 6, "disagree": 0}, "mean_difference": -36.8, "mean_absolute_difference_as_percent_of_the_mean_size": 5.7, "mean_absolute_difference_in_changes_between_members_as_percent_of_their_mean_size": 22.5}, "LDA against r²SCAN+rVV10": {"on_each_member's_sign": {"agree": 4, "disagree": 0}, "on_each_pair's_order": {"agree": 5, "disagree": 0, "too_close_to_tell": 1}, "mean_difference": -14.8, "mean_absolute_difference_as_percent_of_the_mean_size": 2.3, "mean_absolute_difference_in_changes_between_members_as_percent_of_their_mean_size": 42.6}, "HSE06 against r²SCAN+rVV10": {"on_each_member's_sign": {"agree": 4, "disagree": 0}, "on_each_pair's_order": {"agree": 6, "disagree": 0}, "mean_difference": -8.48, "mean_absolute_difference_as_percent_of_the_mean_size": 1.3, "mean_absolute_difference_in_changes_between_members_as_percent_of_their_mean_size": 9.5}}}, {"quantity": "the barrier on the lowest free path found, in meV per formula unit", "methods_and_checks": ["DFT, from structures that the learned potential PET-MAD proposed. Each semilocal functional has its own relaxations, and any other method is a single point on those of r²SCAN+rVV10. A film is a bulk cell, strained from its own composition's stress-free wurtzite phase. A barrier is its top over the starting state, so it leaves out the larger climb from any lower structure on the way. On a free path the rows of atoms needn't reverse in step, so its barrier depends on the cell's size. The main method is r²SCAN+rVV10. The other methods have only the saddle that is highest in the main one. Barriers have no measured values. The nearest checks against measurements follow, for r²SCAN+rVV10. The steepest slope of a uniform reversal's energy against its polarisation, in stress-free cells, against alloy films' coercive fields: 4.0 times as large on 9 values (mark 50%). This missed our marks. In clamped AlScN it's 6 times. Films switch by nuclei and moving walls. That slope's relative changes, against those of coercive fields: the changes are 39% off; 12 of 14 go the right way. This met our marks."], "members": [{"member": "n = 0 (Al48N48)", "r²SCAN+rVV10": 106.1, "r²SCAN": 101.7, "PBEsol": 104.1, "LDA": 108.2, "HSE06": 102.7}, {"member": "n = 4 (Al44In4N48)", "r²SCAN+rVV10": 100.7, "r²SCAN": 95.7, "PBEsol": 99.1, "LDA": 103.5, "HSE06": 96.0}, {"member": "n = 8 (Al40In8N48)", "r²SCAN+rVV10": 107.5, "r²SCAN": 102.6, "PBEsol": 104.4, "LDA": 109.5, "HSE06": 102.9}, {"member": "n = 16 (Al32In16N48)", "r²SCAN+rVV10": 99.9, "r²SCAN": 92.8, "PBEsol": 98.7, "LDA": 104.8, "HSE06": 91.9}], "agreement": {"margin": 2.0, "all methods": {"on_each_member's_sign": {"agree": 4, "disagree": 0}, "on_each_pair's_order": {"agree": 4, "disagree": 0, "too_close_to_tell": 2}}, "r²SCAN against r²SCAN+rVV10": {"on_each_member's_sign": {"agree": 4, "disagree": 0}, "on_each_pair's_order": {"agree": 4, "disagree": 0, "too_close_to_tell": 2}, "mean_difference": -5.35, "mean_absolute_difference_as_percent_of_the_mean_size": 5.2, "mean_absolute_difference_in_changes_between_members_as_percent_of_their_mean_size": 29.1}, "PBEsol against r²SCAN+rVV10": {"on_each_member's_sign": {"agree": 4, "disagree": 0}, "on_each_pair's_order": {"agree": 4, "disagree": 0, "too_close_to_tell": 2}, "mean_difference": -1.98, "mean_absolute_difference_as_percent_of_the_mean_size": 1.9, "mean_absolute_difference_in_changes_between_members_as_percent_of_their_mean_size": 21.6}, "LDA against r²SCAN+rVV10": {"on_each_member's_sign": {"agree": 4, "disagree": 0}, "on_each_pair's_order": {"agree": 4, "disagree": 0, "too_close_to_tell": 2}, "mean_difference": 2.95, "mean_absolute_difference_as_percent_of_the_mean_size": 2.8, "mean_absolute_difference_in_changes_between_members_as_percent_of_their_mean_size": 33.3}, "HSE06 against r²SCAN+rVV10": {"on_each_member's_sign": {"agree": 4, "disagree": 0}, "on_each_pair's_order": {"agree": 4, "disagree": 0, "too_close_to_tell": 2}, "mean_difference": -5.17, "mean_absolute_difference_as_percent_of_the_mean_size": 5.0, "mean_absolute_difference_in_changes_between_members_as_percent_of_their_mean_size": 49.3}}}, {"quantity": "the polarisation that reverses by the layered hexagonal structure, in μC/cm²", "methods_and_checks": ["DFT, from structures that the learned potential PET-MAD proposed. Each semilocal functional has its own relaxations, and any other method is a single point on those of r²SCAN+rVV10. A film is a bulk cell, strained from its own composition's stress-free wurtzite phase. The nearest checks against measurements follow, for r²SCAN+rVV10. The polarisation, against the remanent one of AlScN, AlBN, AlYN, AlGdN, GaScN and ZnMgO films: 7% off on 15 values (mark 10%); the changes are 37% off; 6 of 6 go the right way. This met our marks."], "members": [{"member": "n = 0 (Al48N48)", "r²SCAN+rVV10": 144.7, "r²SCAN": 144.4, "PBEsol": 143.8, "LDA": 146.3}, {"member": "n = 4 (Al44In4N48)", "r²SCAN+rVV10": 142.1, "r²SCAN": 141.8, "PBEsol": 141.5, "LDA": 144.0}, {"member": "n = 8 (Al40In8N48)", "r²SCAN+rVV10": 139.9, "r²SCAN": 139.4, "PBEsol": 139.5, "LDA": 142.0}, {"member": "n = 16 (Al32In16N48)", "r²SCAN+rVV10": 135.1, "r²SCAN": 134.4, "PBEsol": 134.9, "LDA": 137.4}], "agreement": {"margin": 0.3, "all methods": {"on_each_member's_sign": {"agree": 4, "disagree": 0}, "on_each_pair's_order": {"agree": 6, "disagree": 0}}, "r²SCAN against r²SCAN+rVV10": {"on_each_member's_sign": {"agree": 4, "disagree": 0}, "on_each_pair's_order": {"agree": 6, "disagree": 0}, "mean_difference": -0.45, "mean_absolute_difference_as_percent_of_the_mean_size": 0.3, "mean_absolute_difference_in_changes_between_members_as_percent_of_their_mean_size": 4.5}, "PBEsol against r²SCAN+rVV10": {"on_each_member's_sign": {"agree": 4, "disagree": 0}, "on_each_pair's_order": {"agree": 6, "disagree": 0}, "mean_difference": -0.525, "mean_absolute_difference_as_percent_of_the_mean_size": 0.4, "mean_absolute_difference_in_changes_between_members_as_percent_of_their_mean_size": 7.4}, "LDA against r²SCAN+rVV10": {"on_each_member's_sign": {"agree": 4, "disagree": 0}, "on_each_pair's_order": {"agree": 6, "disagree": 0}, "mean_difference": 1.98, "mean_absolute_difference_as_percent_of_the_mean_size": 1.4, "mean_absolute_difference_in_changes_between_members_as_percent_of_their_mean_size": 7.4}}}]}